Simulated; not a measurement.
{"formula": "Sr2Hf3O8", "space_group": "C2/m", "property": "point defect", "of": {"defect": "Cl on O's site", "site": ["O", "4i", 0.3969, 0, 0.5445]}, "method": {"name": "HSE06 supercell at one k-point, with the atoms held where r²SCAN left them after a search in PBEsol, and corrected for its size", "program": "VASP 6.6.1, with our DFT code for the band gap and the permittivities, and pydefect 0.10.1 for the correction"}, "notes": ["VASP then ran HSE06 on three of the defect's structures and on the perfect cell, with the atoms held. Those are the states that were stable in r²SCAN or might become so, and the hybrid hasn't tested any other charge. The valence-band top is the perfect cell's highest level, moved by r²SCAN's step from its k-point to the true top, and the gap of 6.0 eV is HSE06's by our DFT code. These values leave out spin–orbit coupling, which hardly changes the ground state's gap.", "Only the nearest neighbours are listed, so longer bonds may be left out.", "The remaining notes are on the crystal's structure and ground state.", "The gap in r²SCAN is typically 20 to 30% too narrow, by our tests."], "caution": "Some of these results are doubtful; see the notes after them.", "values": {"host_band_gap_eV": 5.95, "stable_charges": null, "transition_levels": [{"charges": "+1/0", "above_valence_band_eV": null, "below_conduction_band_eV": null}, {"charges": "0/-1", "above_valence_band_eV": null, "below_conduction_band_eV": null}]}, "structure": {"cell": {"a": 11.859, "b": 6.515, "c": 5.451, "beta": 110.71}, "sites": [["Sr", "4i", 0.2798, 0, 0.8409], ["Hf", "2a", 0, 0, 0], ["Hf", "4h", 0, 0.2629, 0.5], ["O", "4i", 0.0961, 0, 0.4071], ["O", "4i", 0.3969, 0, 0.5445], ["O", "8j", 0.1027, 0.2169, 0.8912]], "relaxed_in": "r²SCAN", "starting_structure": "a calculated one from the Alexandria database"}, "ground_state": {"method": "r²SCAN", "program": "our DFT code", "energy_above_hull_meV_per_atom": 69, "magnetic_order": "none"}, "notes_on_the_results": {"notes": ["Charges from +1 to −1 were calculated, in a supercell of 65 atoms whose images lie 9.9 Å apart. There, at one mean-value k-point, away from Γ, VASP relaxed 13 defect structures with PBEsol, and then, with r²SCAN, the best at each charge that the defect held. A relaxation stops, often at its first step in the second functional, once it is predicted to gain under 4 meV more in the first or 8 meV in the second, and that gain is counted. One that runs out of steps may have up to 50 meV left. The size correction (after Kumagai and Oba) uses a static permittivity of 9.4 to 17.6 by axis. Of three sites it is on the one that is lowest at a charge of +1, by 0.39 and 0.54 eV in PBEsol. Its other charges were started only there, and on another site its levels may differ.", "As the Fermi level rises through the gap, the defect's charge seems to go from +1 to 0, then −1. (+1/0) isn't settled: at a charge of 0, the study in r²SCAN, with self-interaction taken out, traps its electron, and the hybrid binds it less than that study does, and by under 0.6 eV if at all, on a structure from that study. Whatever that state's energy, the charges +1 and −1 cross 5.77 eV above the valence-band top and 0.18 eV below the conduction-band bottom, so the donor level is at least that deep. (0/−1) isn't settled: at a charge of 0, the study in r²SCAN, with self-interaction taken out, traps its electron, and the hybrid binds it less than that study does, and by under 0.6 eV if at all, on a structure from that study. The charge of −1 may not be stable at all, since the state at a charge of 0 may lie lower.", "Counting from the valence-band top, the study from r²SCAN's energies, in the same gap, has (+1/0) at 5.14 eV. That study's energy at a charge of 0 isn't plain r²SCAN's, whose self-interaction tends to spread a carrier. The trapped electron's energy is taken from its orbital, as calculated in the same structure without that carrier.", "At a charge of +1, it has 2 Hf at 2.60 Å, 2 Sr at 2.80 to 3.31 Å and 4 O at 2.88 to 3.03 Å, where O had 2 Hf at 2.04 Å, 1 Sr at 2.47 Å and 3 O at 2.66 to 3.01 Å, and lies 0.6 Å off the site. At a charge of −1, it has 2 Hf at 2.48 Å, 1 Sr at 2.76 Å and 1 O at 2.85 Å, where O had 2 Hf at 2.04 Å and 1 Sr at 2.47 Å, and lies 0.6 Å off the site.", "With self-interaction taken out, the study in r²SCAN traps an electron 0.81 eV from the conduction-band bottom, at a charge of 0. Methods can differ by half an eV or more on such a carrier, even on one structure.", "At a charge of −1 the extra electrons spread widely from each of the search's usual starting structures that settled in PBEsol, whose conduction band lies too low. So four distorted starting structures were relaxed again at a k-point where that band lies 0.18 eV higher. The lowest structure that kept those electrons localised was relaxed in r²SCAN at the usual k-point, and kept them there too.", "These further numbers aren't settled. A state at a charge of 0 isn't counted, since a carrier is bound less than in r²SCAN with its self-interaction taken out. If it is counted, then by HSE06's own states, at +1, 0 and −1, (+1/0) lies 0.29 eV below the conduction-band bottom, and (0/−1) lies 0.07 eV below the conduction-band bottom.", "No starting structure put a second electron into the first one's distortion, so a state with two may lie lower than any here, which would deepen its level or add one.", "HSE06 often makes so wide a gap too narrow, by a few tenths of an eV or, in the widest, by over 2 eV, so levels may lie further from one edge or both than is given, and one just inside the true gap may be missed."], "on_the_method": {"known_error": "Twenty donors' levels were 0.13 eV from measured ones on average, but the eight deeper than 0.1 eV were 0.3 off and the worst 1.2."}}, "run_times": {"this_property": ["Our DFT code, r²SCAN single point (13 atoms, 48 k-points): 8 s on 4 vCPUs (Intel Xeon 6975P-C).", "Our DFT code, HSE06 single point with band energies (13 atoms, 30 k-points, bands at 5 k-points): 40 s on 16 vCPUs (AMD EPYC).", "Our DFT code, r²SCAN single point with band energies (13 atoms, 135 k-points, bands at 4 k-points): 20 s on 4 vCPUs (Intel Xeon 6975P-C).", "Our DFT code, r²SCAN DFPT Γ-point phonons, permittivity and Born charges with their ground state (13 atoms, 48 k-points, further k-points of its own for the field's response): 5 s on one H100 GPU.", "pydefect, finite-size charge corrections, 18 runs: 2 to 3 s each on 4 vCPUs (AMD EPYC), summing to 44 s.", "Its runs, timed or not, include those on the perfect crystal, and the semilocal search for the defect's structures."]}}